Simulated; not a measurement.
{"formula": "MgNb3O8", "space_group": "Cm", "property": "refractive index and optical absorption", "method": {"name": "r²SCAN by independent particles, moved to HSE06's gap, without excitons, local fields, phonons or spin–orbit coupling", "program": "dft", "known_error": "We have no test on magnets, and in our tests on 54 other crystals with direct gaps over 1.2 eV, it missed the refractive index measured below the gap by 3% on average."}, "notes": ["The onsets share the error of HSE06's gap. We have no test on such magnets, and in our tests on 44 magnetic insulators of 3d metals HSE06 missed the measured gap by 0.7 eV on average.", "The remaining notes are on the crystal's structure and ground state.", "r²SCAN can choose the wrong magnetic order, or give one to a crystal that really has none."], "caution": "Some of these results are doubtful; see the notes after them.", "values": {"refractive_index_at_long_wavelengths": 3.5, "electronic_permittivity": 12.8, "refractive_index_at_589_nm": 1.41, "refractive_index_at_589_nm_by_polarisation": {"at 3° from b": 1.02, "at 8° from a": 1.07, "nearly perpendicular to the ab plane": 2.14}, "birefringence_at_long_wavelengths": 1.874, "birefringence_at_589_nm": 1.123, "abbe_number": null, "onset_of_direct_absorption_at_1_per_μm_eV": 0.81, "onset_above_band_gap_eV": 0.1, "onset_of_direct_absorption_at_10_per_μm_eV": 0.81, "direct_absorption_at_589_nm_per_μm": 17, "efficiency_of_an_ideal_solar_cell_0.5_μm_thick_by_direct_absorption_percent": 21.1}, "structure": {"cell": {"a": 12.596, "b": 3.922, "c": 6.759, "beta": 106.8}, "sites": [["Mg", "2a", 0, 0, 0], ["Nb", "2a", 0.0941, 0, 0.5755], ["Nb", "2a", 0.301, 0, 0.016], ["Nb", "2a", 0.3999, 0, 0.6035], ["O", "2a", 0.061, 0, 0.3035], ["O", "2a", 0.1474, 0, 0.9292], ["O", "2a", 0.2541, 0, 0.6558], ["O", "2a", 0.3394, 0, 0.3123], ["O", "2a", 0.4478, 0, 0.9309], ["O", "2a", 0.5684, 0, 0.615], ["O", "2a", 0.8271, 0, 0.0105], ["O", "2a", 0.9385, 0, 0.6457]], "relaxed_in": "r²SCAN", "starting_structure": "a calculated one from the Alexandria database"}, "ground_state": {"method": "r²SCAN", "program": "dft", "energy_above_hull_meV_per_atom": 56, "magnetic_order": "antiferromagnetic"}, "notes_on_the_results": {"notes": ["Every transition is moved up by 0.63 eV, which makes the least direct gap 0.81 eV, as in HSE06. The band gap in HSE06 is 0.71 eV, and without phonons nothing is absorbed between the two.", "The transition across r²SCAN's least direct gap is weak: its Kane energy 2|p|²/m is 0.25 eV, as a mean over polarisations. No transition at that point up to 3.0 eV higher has a mean Kane energy of 1 eV. But absorption is strong just above that gap, so the transition across the least direct gap doesn't describe the edge.", "The polarisations' onsets lie close together: their spread, from where one reaches 1 per μm to where all do, is 0.07 eV.", "Up to 8 eV, the mean ε₂, smoothed, has peaks of 22 at 0.9 eV and 6.4 at 6.6 eV.", "Light of 589 nm lies above the direct gap, so the index there is the real part of a complex one, which we haven't tested and which can change fast with the wavelength. The mean index rises by 0.5167 from 656 to 486 nm, for an Abbe number of 0.8, which doesn't count, since the crystal absorbs at or near those wavelengths.", "The mean indices, the absorption, its onsets and the efficiency are from n and k averaged over the three principal polarisations, whose permittivities are the eigenvalues of the complex tensor. The electronic permittivity is the mean of those eigenvalues in the static limit, and so needn't be the mean index squared. At 589 nm the three polarisations have indices of 1.05, 1.05 and 2.14, and coefficients 4πk/λ of 21, 25 and 4.8 per μm. The principal polarisations aren't all linear here, so their indices differ from those of linear ones, which give the birefringence. Where the polarisations differ much, a real film or powder can be far from their mean, depending on its grains' size and orientation. Strong transitions at lower photon energies push at least one polarisation's ε₁ near or below zero there. Local fields and those transitions' lifetimes would move and weaken that resonance, so the values at this wavelength are only rough.", "Sunlight (AM1.5G) offers 60.3 mA/cm² above the band gap of 0.71 eV, of which a film 500 nm thick on a mirror, with no reflection at its front, absorbs 53.5. With only the radiative loss of a perfect absorber with that gap, a film's efficiency would be 21.1%. That is as uncertain as the absorption near the edge.", "The shift exceeds the gap that it corrects, so the strength of the absorption near the edge is uncertain. Where that absorption is strong, the index is uncertain too, even at long wavelengths. In a magnet one shift for all transitions is crude, and those within an ion's own shell, which colour many such crystals, are missing. Its magnetic order, with its orbitals, has less symmetry than the given structure, and so adds to any difference between polarisations. Domains, or warmth, would average that part out.", "HSE06 can hold up moments and open a false gap in a compound of a 4d or 5d metal that is really a metal, as many ruthenates and molybdates are.", "The remaining notes are on the crystal's structure and ground state.", "In r²SCAN, a gap as narrow as this crystal's is often half the real one, or less."]}, "run_times": {"this_property": ["HSE06 single point with band energies, 5 runs (24 atoms, 24 k-points, spin-polarised): from 12 min (bands at 11 k-points) to 17 min (bands at 15 k-points) on 16 vCPUs (AMD EPYC), summing to 71 min.", "PBEsol+U single point, 2 runs (24 atoms, 12 k-points, spin-polarised): 10 to 11 s each on 4 vCPUs (AMD EPYC).", "PBEsol+U search for the lowest filling of the orbitals (24 atoms, 12 k-points, spin-polarised, light settings): 45 s on 4 vCPUs (AMD EPYC).", "r²SCAN single point with independent-particle optics, 2 runs (24 atoms, 320 k-points, spin-polarised): 2.1 min (1 k-point for the optics, 58 empty bands) and 78 min (100 empty bands) on 16 vCPUs (AMD EPYC).", "Together these used 40 vCPU-hours."]}}